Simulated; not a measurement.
{"formula": "ZnPtRh2O6", "space_group": "Cmmm", "property": "barrier to an atom's migration", "of": {"atom": "Zn", "mechanism": "vacancy", "path": "the easiest"}, "method": {"name": "r²SCAN in a supercell, on paths from nudged elastic bands in the learned potential PET-OMat", "program": "The DFT code, with UPET 0.3.1 and ASE 3.30 for the paths", "known_error": "For vacancies in eight pure metals in our tests, plain r²SCAN missed measured barriers by 0.12 eV on average."}, "notes": ["The barrier is the least energy, above the lowest form of one isolated vacancy, at which the hops that were found join into an endless path. The energy to make the vacancy, its binding to other defects, and zero-point motion are left out.", "The supercell has 80 atoms and repeats every 9.5 Å, with the crystal's lattice held. The vacancy is neutral, since the crystal comes out as a metal. If the real one has a gap, its vacancy may be charged, and have another barrier.", "The potential's own figures and the size corrections come from structures that the learned potential PET-OMat relaxed and DFT didn't. The potential was trained on PBE.", "Each energy has its own size correction, for the strain between the defect and its periodic copies, which the potential finds in a cell of 320 atoms.", "Fixed settings of the search for hops, unless a run says otherwise: BFGS relaxes the defect's forms to 0.015 eV/Å or for 150 steps, whichever comes first. Each hop is first relaxed halfway along, in up to 5 of the roomiest ways past the atoms in between. Only hops that may bear on a barrier, and a few more, get a band, by one of those ways. Another way gets one only if its middle lies below that band's top, so a lower way can be missed. A band starts with 5 to 9 images between its ends, and has springs of 1 eV/Å² and the improved tangent. FIRE moves it to 0.3 eV/Å or for 25 steps, and then, with its top image climbing and looser limits for the others, to 0.04 eV/Å or for 80 steps. A band that passes a resting place is split there. A top image that hasn't settled is then moved on its own, by BFGS. A hop is given up if its ends relax to other places, if over 0.12 eV/Å is left on its top image, or if an atom jumps over 2.2 Å between images. In a larger cell BFGS relaxes each form and saddle to 0.01 eV/Å or for 110 steps, with a saddle kept from moving along its unstable mode, or along its band if none is found. It counts as lost there if its fastest atom's distance to one of its 4 nearest neighbours changes by over 0.3 Å. Any band still running 120 minutes into the search is stopped, and so is any relaxation at 180 minutes.", "Fixed settings of the denser bands in PET-OMat: up to 12 hops that still have no saddle, and may decide the easiest path or the barrier that was asked for, get such bands from two starts, and keep the lower. Those have 7 to 35 images between their ends, whatever number the run has set, and springs of 5 eV/Å². FIRE moves them whole for up to 250 steps, and only then do their top images climb, by BFGS. They are given up 220 minutes into the search, and in this potential the search's other two limits on time are 180 minutes longer than usual.", "Fixed settings of DFT's correction of a hop: it takes up to 10 quasi-Newton steps, which start from the potential's force constants and move no atom over 0.2 Å. They end once the next is predicted to change the energy by under 0.02 eV, or 0.06 after the last that is allowed, and that change is added. A saddle whose first forces reach 0.15 eV/Å (rms) is also tested by a step off it, if any step is left.", "The values leave out spin–orbit coupling.", "The remaining notes are on the crystal's structure and ground state.", "Without a U, r²SCAN can turn an insulating oxide or halide with moments into a metal.", "The magnetic orders were compared without spin–orbit coupling, which is strong on Rh, and can change which is lowest.", "r²SCAN can give a metal moments that are too large, or that the real one lacks, and can choose the wrong order."], "caution": "Some of these results are doubtful; see the notes after them.", "structure": {"cell": {"a": 7.153, "b": 9.978, "c": 3.093}, "sites": [["Zn", "2a", 0, 0, 0], ["Pt", "2b", 0.5, 0, 0], ["Rh", "4f", 0.25, 0.25, 0.5], ["O", "4j", 0, 0.1482, 0.5], ["O", "8p", 0.1954, 0.3668, 0]], "relaxed_in": "r²SCAN", "starting_structure": "a calculated one, made by putting other elements into a structure from the Materials Project or the Crystallography Open Database and relaxing it with the learned potential PET-OMat"}, "values": {"barrier_eV": 0.74, "path_crosses_the_crystal": "along c", "hops_calculated_in_DFT": [{"between": "two Zn sites", "length_Å": 3.09, "direction": "along c", "saddle_above_the_lowest_form_eV": 0.74}], "neighbours_of_the_moving_atom": {"at_the_limiting_saddle": "2 O at 1.78 Å", "nearest_other_atom_there": "O at 2.89 Å", "nearest_O_there_had_they_not_moved": "1.48 Å", "nearest_O_when_it_is_on_its_lattice_site": "4 at 2.14 Å"}, "size_correction_in_the_barrier_eV": 0.05, "by_the_learned_potential_alone": {"barrier_eV": 0.78, "energies_along_the_limiting_hop_without_size_correction_eV": [0.0, 0.26, 0.63, 0.73, 0.66, 0.3, 0.0], "limiting_hop_bows_by_Å": 0.0}}, "ground_state": {"method": "r²SCAN", "program": "dft", "energy_above_hull_meV_per_atom": 47, "magnetic_order": "ferromagnetic", "kind_of_order_is_decided_in_this_method": false}, "notes_on_the_results": {"notes": ["In PET-OMat the perfect supercell is slightly unstable: relaxed from small random shifts, its atoms end up to 0.25 Å from their sites, and its energy falls by 2.7 meV per atom, or 0.22 eV in all. The hops are those of the distorted supercell, with one of each kind standing for the rest.", "The supercell's net moment is 12.1 μB with the vacancy at rest, and 7.5 at the saddle. Each was started from one pattern of spins, and other states of the spins or orbitals, which weren't searched, could shift the barrier.", "On the potential's vacancy and saddle, r²SCAN found forces of 0.20 eV/Å (rms). Relaxing them in r²SCAN moved atoms by up to 0.26 Å. That took 2 steps for the vacancy and 9 steps for the saddle.", "No barrier is given for all three directions, since the search in the learned potential found no path in all three directions among the hops of up to 6.3 Å that it screened. It dropped 1 of those, for lying over about 5 eV halfway or for sliding to another resting place. Longer hops weren't tried.", "To the potential this lattice is squeezed, with a mean pressure of 5.4 GPa, which can shift its own values. PET-OMat takes no spins as input, and learned mostly from parallel ones.", "In the supercell the potential has 0.73 eV for the saddle that limits its own easiest path, and on the same structures, with no atom moved, a second potential, MACE-MPA-0, has 0.76 eV.", "The search follows a limited number of forms and hops, and can miss a lower path. Of 2 candidate hops, 1 was followed to a saddle.", "The remaining notes are on the crystal's structure and ground state.", "The magnetic order is undecided, since the lowest states are too close to rank with confidence."]}, "run_times": {"this_property": ["The learned potential PET-OMat, relaxations and nudged elastic bands for a vacancy's hops, then single points of the smaller cell in MACE-MPA-0 (79 atoms, at least 1 path, minima and saddles relaxed again with 319 atoms): 2.9 min on 16 vCPUs (AMD EPYC).", "The learned potential PET-OMat, finite-difference Hessian to precondition DFT's steps, 2 runs (79 atoms): 70 to 84 s each on 4 vCPUs (AMD EPYC).", "r²SCAN single point, 14 runs (79 atoms, 72 k-points, spin-polarised): 2.4 to 6.9 min each on 16 vCPUs (AMD EPYC), summing to 59 min.", "Together these used 17 vCPU-hours."]}}